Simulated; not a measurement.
{"series": "Exchange of hydroxide, oxide or water for Cl⁻, and a proton, to give M(IV) with 3 × chloride, at a net charge of −2", "what_changes": "the element M", "about": "These values are gathered from the members' own records, and the series may have further members that aren't given here. A pair of members is compared in the methods that have both. The methods disagree on it if two put it in opposite orders, each by more than any stated margin, and it's otherwise too close to tell if one is within that margin. Signs are counted likewise. A percentage is null where the mean size is within the margin. Agreement between methods doesn't show that they're right.", "quantities": [{"quantity": "log₁₀ K of exchange, with 12 outer waters", "methods_and_checks": ["Single points in def2-TZVPD and SMD water, with any CCSD(T) in a local approximation (DLPNO) and near its basis limit, on B3LYP-D4's structures and vibrations of the lowest forms that a learned potential proposed, at 25 °C. Any CCSD(T) has ωB97M-V's outer waters. All methods share their arrangements, which scatter by about 6 kJ/mol a solute, so small differences between members may be chance. We found too few measured constants of this sort to check it. As a rough guide, this is the check of our binding constants. Against 553 binding constants that were measured, or follow from measured constants, ωB97M-V's values with 12 outer waters were 2.5 powers of ten off on average (50% of their mean size), with a mean error of +1.8."], "members": [{"member": "Ti", "note": "[TiOCl₂(OH)₂(H₂O)]²⁻ + Cl⁻ + H⁺ ⇌ [TiOCl₃(OH)]²⁻ + 2 H₂O. Its record lists a doubt.", "ωB97M-V": -0.3, "PBE0-D3(BJ)": 0.6, "r²SCAN-D4": -2.1}, {"member": "Sn", "note": "[SnCl₂(OH)₄]²⁻ + Cl⁻ + H⁺ ⇌ [SnCl₃(OH)₃]²⁻ + H₂O.", "ωB97M-V": 3.8, "PBE0-D3(BJ)": 3.0, "r²SCAN-D4": 1.9, "CCSD(T)": 5.0}, {"member": "Hf", "note": "[HfCl₂(OH)₄]²⁻ + Cl⁻ + H⁺ ⇌ [HfCl₃(OH)₃]²⁻ + H₂O.", "ωB97M-V": 2.6, "PBE0-D3(BJ)": 1.8, "r²SCAN-D4": 1.5, "CCSD(T)": 4.0}, {"member": "Pt", "note": "[PtCl₂(OH)₄]²⁻ + Cl⁻ + H⁺ ⇌ [PtCl₃(OH)₃]²⁻ + H₂O.", "ωB97M-V": 5.7, "PBE0-D3(BJ)": 5.4, "r²SCAN-D4": 4.1, "CCSD(T)": 7.5}], "agreement": {"margin": 0.5, "all methods": {"on_each_member's_sign": {"agree": 3, "disagree": 1}, "on_each_pair's_order": {"agree": 5, "disagree": 0, "too_close_to_tell": 1}}, "PBE0-D3(BJ) against ωB97M-V": {"on_each_member's_sign": {"agree": 3, "disagree": 0, "too_close_to_tell": 1}, "on_each_pair's_order": {"agree": 6, "disagree": 0}, "mean_difference": -0.25, "mean_absolute_difference_as_percent_of_the_mean_size": 22.6, "mean_absolute_difference_in_changes_between_members_as_percent_of_their_mean_size": 29.2}, "r²SCAN-D4 against ωB97M-V": {"on_each_member's_sign": {"agree": 3, "disagree": 0, "too_close_to_tell": 1}, "on_each_pair's_order": {"agree": 5, "disagree": 0, "too_close_to_tell": 1}, "mean_difference": -1.6, "mean_absolute_difference_as_percent_of_the_mean_size": 51.6, "mean_absolute_difference_in_changes_between_members_as_percent_of_their_mean_size": 13.5}, "CCSD(T) against ωB97M-V": {"on_each_member's_sign": {"agree": 3, "disagree": 0}, "on_each_pair's_order": {"agree": 3, "disagree": 0}, "mean_difference": 1.47, "mean_absolute_difference_as_percent_of_the_mean_size": 36.4, "mean_absolute_difference_in_changes_between_members_as_percent_of_their_mean_size": 19.4}}}, {"quantity": "log₁₀ K of exchange, with no outer waters", "methods_and_checks": ["Single points in def2-TZVPD and SMD water, with any CCSD(T) in a local approximation (DLPNO) and near its basis limit, on B3LYP-D4's structures and vibrations of the lowest forms that a learned potential proposed, at 25 °C. Each species' form was chosen by ωB97M-V, allowing for outer waters, and so needn't be its lowest without them, or in another method. We found too few measured constants of this sort to check it. As a rough guide, this is the check of our binding constants. Against 553 binding constants that were measured, or follow from measured constants, ωB97M-V's values with no outer waters were 9.3 powers of ten off on average (185% of their mean size), with a mean error of +9.3.", {"for": ["Ti"], "about": "The local approximation can err more for a metal's oxo ions than for other species. On seven such reactions it was within 0.04 eV of canonical CCSD(T) for four, and off by 1.0, 2.2 and 2.3 powers of ten for the rest, the last being for HMnO₄'s pKa with no outer waters, which it puts at −2.0 against the canonical −4.3 (about 50% off)."}], "members": [{"member": "Ti", "note": "[TiOCl₂(OH)₂]²⁻ + Cl⁻ + H⁺ ⇌ [TiOCl₃(OH)]²⁻ + H₂O. Its record lists a doubt.", "ωB97M-V": 8.6, "PBE0-D3(BJ)": 11.9, "r²SCAN-D4": 10.6, "LC-ωPBE-D3(BJ)": 12.0, "CCSD(T)": 12.8}, {"member": "Sn", "note": "[SnCl₂(OH)₄]²⁻ + Cl⁻ + H⁺ ⇌ [SnCl₃(OH)₃]²⁻ + H₂O.", "ωB97M-V": 10.1, "PBE0-D3(BJ)": 13.5, "r²SCAN-D4": 12.0, "LC-ωPBE-D3(BJ)": 13.1, "CCSD(T)": 12.9}, {"member": "Hf", "note": "[HfCl₂(OH)₄]²⁻ + Cl⁻ + H⁺ ⇌ [HfCl₃(OH)₃]²⁻ + H₂O.", "ωB97M-V": 9.4, "PBE0-D3(BJ)": 12.8, "r²SCAN-D4": 11.3, "LC-ωPBE-D3(BJ)": 12.9, "CCSD(T)": 12.5}, {"member": "Pt", "note": "[PtCl₂(OH)₄]²⁻ + Cl⁻ + H⁺ ⇌ [PtCl₃(OH)₃]²⁻ + H₂O.", "ωB97M-V": 12.5, "PBE0-D3(BJ)": 15.9, "r²SCAN-D4": 14.4, "LC-ωPBE-D3(BJ)": 15.4, "CCSD(T)": 16.0}], "agreement": {"margin": 0.5, "all methods": {"on_each_member's_sign": {"agree": 4, "disagree": 0}, "on_each_pair's_order": {"agree": 3, "disagree": 0, "too_close_to_tell": 3}}, "PBE0-D3(BJ) against ωB97M-V": {"on_each_member's_sign": {"agree": 4, "disagree": 0}, "on_each_pair's_order": {"agree": 6, "disagree": 0}, "mean_difference": 3.38, "mean_absolute_difference_as_percent_of_the_mean_size": 33.3, "mean_absolute_difference_in_changes_between_members_as_percent_of_their_mean_size": 2.4}, "r²SCAN-D4 against ωB97M-V": {"on_each_member's_sign": {"agree": 4, "disagree": 0}, "on_each_pair's_order": {"agree": 6, "disagree": 0}, "mean_difference": 1.93, "mean_absolute_difference_as_percent_of_the_mean_size": 19.0, "mean_absolute_difference_in_changes_between_members_as_percent_of_their_mean_size": 2.4}, "LC-ωPBE-D3(BJ) against ωB97M-V": {"on_each_member's_sign": {"agree": 4, "disagree": 0}, "on_each_pair's_order": {"agree": 5, "disagree": 0, "too_close_to_tell": 1}, "mean_difference": 3.2, "mean_absolute_difference_as_percent_of_the_mean_size": 31.5, "mean_absolute_difference_in_changes_between_members_as_percent_of_their_mean_size": 17.7}, "CCSD(T) against ωB97M-V": {"on_each_member's_sign": {"agree": 4, "disagree": 0}, "on_each_pair's_order": {"agree": 3, "disagree": 0, "too_close_to_tell": 3}, "mean_difference": 3.4, "mean_absolute_difference_as_percent_of_the_mean_size": 33.5, "mean_absolute_difference_in_changes_between_members_as_percent_of_their_mean_size": 37.1}}}, {"quantity": "the product's shortest bond from the centre to that ligand, in Å", "methods_and_checks": ["B3LYP-D4 in C-PCM water, with no outer waters. Each species' form was chosen by ωB97M-V, allowing for outer waters, and so needn't be its lowest without them, or in another method."], "members": [{"member": "Ti", "note": "In [TiOCl₃(OH)]²⁻.", "B3LYP-D4": 2.417}, {"member": "Sn", "note": "In [SnCl₃(OH)₃]²⁻.", "B3LYP-D4": 2.519}, {"member": "Hf", "note": "In [HfCl₃(OH)₃]²⁻.", "B3LYP-D4": 2.604}, {"member": "Pt", "note": "In [PtCl₃(OH)₃]²⁻.", "B3LYP-D4": 2.385}]}]}